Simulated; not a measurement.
{"material": "In(101) on LaPO₄(001) (monazite structure)", "family": "metal films on oxides and halides", "design": {"metal": "In(101)", "substrate": "LaPO4(001)"}, "interface": "In(101) on LaPO₄(001) (monazite structure)", "metal_structure": "body-centred tetragonal", "model": "A clean film on a clean face, at 0 K. It is strained to a common cell with at least six of its atoms to a layer, and never to a smaller one or a multiple of that, even where the two lattices match, so it usually meets the face at many different sites. The work of adhesion is the work to part them, or twice the metal's surface energy if that is less. The contact angle follows from it by the Young–Dupré equation.", "method": "r²SCAN+rVV10 with PAW at 450 eV, in the DFT code. The learned potential PET-MAD searched for the face's reconstruction and the film's placing, and DFT relaxed the lowest that it found, with the ceramic's lower half held and the film's outer layers rigid. There is no dipole correction. Each material's crystal and surface energy, and an insulator's band edges, were calculated once beforehand, and aren't among this design's timed runs.", "check_against_measurements": {"summary": "The work of adhesion was compared with published wetting, mostly read at second hand (Harding 1970, Ogino 1973, Li 1992, Gladkikh 2015, and others). Nearly all is of liquid drops, whose works were divided by 0.78, the median ratio of the liquids' measured tensions to the calculated surface energies. On 46 pairs, changes were 0.73 J/m² off, against 0.84 for predicting none, but changes of substrate alone were no better than predicting none, and Fe, Co and Ni on silica came out about 1 J/m² too low. So the least change is supported only for a change of metal. A single contact angle, fitted to all pairs, does better, at 0.60. Pairs that reacted in the laboratory were left out, though some are allowed here, such as Ti on MgO. The angle was not scored, and the height and the barrier are unchecked. Three pairs that were found later, on Y₂O₃ and BaTiO₃, were missed by 0.4 to 0.6 J/m², and leave those figures nearly as they are. Only 16 of the listed crystals were compared, so the rest are unchecked, as are films of Sb, Bi and compounds.", "properties": {"work of adhesion": {"bar": "missed, with an error in a change of 0.73 J/m² where at most 0.45 was allowed, and 73% of signs right where 80% were needed", "least_change_taken_as_resolved": "0.8 J/m²"}}, "failed": {"a work of adhesion's change between two substrates": "an error in a change of 0.68 J/m², against a bar of 0.45 and 0.60 for predicting no change"}}, "work_of_adhesion_J_per_m2": 0.48, "work_to_part_J_per_m2": 0.48, "work_to_part_before_sides_relax_J_per_m2": 0.58, "work_to_part_by_PET_MAD_J_per_m2": 0.24, "given_back_as_sides_relax_J_per_m2": {"film": 0.04, "ceramic": 0.06}, "contact_angle_degrees": 94, "metal_surface_energy_J_per_m2": 0.52, "ceramic_surface_energy_mean_of_both_faces_J_per_m2": 0.88, "first_layer_above_highest_ceramic_atom_angstrom": 2.27, "first_layer_to_nearest_ceramic_atom": {"In–O": {"least_angstrom": 2.43, "mean_angstrom": 3.25, "film_atoms": 10, "film_atoms_near_the_least": 3, "near_means_within_angstrom": 0.35}, "In–P": {"least_angstrom": 3.55, "mean_angstrom": 4.13, "film_atoms": 10, "film_atoms_near_the_least": 3, "near_means_within_angstrom": 0.35}, "In–La": {"least_angstrom": 3.69, "mean_angstrom": 4.21, "film_atoms": 10, "film_atoms_near_the_least": 3, "near_means_within_angstrom": 0.35}}, "in_the_top_angstrom_of_a_cell_of_the_bare_face": "3 O and 1 P", "area_angstrom2": 91.8, "film_principal_strains": [0.0229, -0.0556], "angle_as_laid_between_film_shortest_in_plane_bond_and_face_shortest_repeat_degrees": 65.3, "k_mesh": [4, 2, 1], "electron_barrier_with_HSE06_edges_eV": 2.91, "ceramic_HSE06_gap_on_its_mesh_eV": 7.56, "barrier_range_over_the_middle_atoms_eV": 0.27, "barrier_definition": "The bulk's HSE06 conduction edge, lined up on the electrostatic potential at the slab's middle atoms, less the slab's r²SCAN+rVV10 Fermi level. The range is the span of those atoms' line-ups. That span is between single sites of a thin, relaxed slab, and isn't the mean's error. In 173 test designs the innermost atoms alone moved the mean by at most about 0.25 eV.", "bulk_HSE06_and_r2SCAN_edges_seconds_on_16_CPUs": 391, "crystals": ["LaPO₄ is indexed in P21/c, with a = 6.492 Å, b = 7.067 Å, c = 8.277 Å, β = 126.6°, as DFT relaxed it. It started from the Crystallography Open Database's entry 9001647, which PET-MAD relaxed first."], "structure_relaxed_by_PET_MAD": {"cell_angstrom": [[6.492, 0.0, 0.0], [0.0, 14.134, 0.0], [0.0, 0.0, 34.499]], "elements": ["O", "O", "O", "O", "O", "O", "P", "P", "La", "La", "O", "O", "O", "O", "La", "La", "P", "P", "O", "O", "O", "O", "O", "O", "O", "O", "O", "O", "O", "O", "P", "P", "La", "La", "O", "O", "O", "O", "La", "La", "P", "P", "O", "O", "O", "O", "O", "O", "O", "O", "O", "O", "O", "O", "P", "P", "La", "La", "O", "O", "O", "O", "La", "La", "P", "P", "O", "O", "O", "O", "O", "O", "O", "O", "O", "O", "O", "O", "P", "P", "La", "La", "O", "O", "O", "O", "La", "La", "P", "P", "O", "O", "O", "O", "O", "O", "In", "In", "In", "In", "In", "In", "In", "In", "In", "In", "In", "In", "In", "In", "In", "In", "In", "In", "In", "In", "In", "In", "In", "In", "In", "In", "In", "In", "In", "In", "In", "In", "In", "In", "In", "In", "In", "In", "In", "In"], "positions_angstrom": [[3.746, 4.569, 5.5], [3.746, 11.636, 5.5], [1.658, 5.979, 6.173], [1.658, 13.046, 6.173], [3.62, 1.461, 6.116], [3.62, 8.528, 6.116], [2.609, 4.799, 6.497], [2.609, 11.866, 6.497], [5.77, 4.774, 6.806], [5.77, 11.84, 6.806], [5.627, 0.094, 6.893], [5.627, 7.161, 6.893], [1.604, 3.61, 6.661], [1.604, 10.677, 6.661], [1.486, 1.177, 7.192], [1.486, 8.244, 7.192], [4.615, 1.218, 7.222], [4.615, 8.285, 7.222], [3.401, 5.051, 7.824], [3.401, 12.118, 7.824], [5.539, 2.432, 7.559], [5.539, 9.498, 7.559], [3.793, 0.913, 8.509], [3.793, 7.98, 8.509], [1.144, 6.437, 8.881], [1.144, 13.504, 8.881], [5.785, 4.799, 9.354], [5.785, 11.866, 9.354], [1.174, 2.118, 9.42], [1.174, 9.185, 9.42], [0.167, 5.946, 9.961], [0.167, 13.013, 9.961], [3.365, 5.952, 10.063], [3.365, 13.018, 10.063], [3.105, 3.492, 10.309], [3.105, 10.559, 10.309], [5.66, 7.02, 10.408], [5.66, 14.086, 10.408], [5.351, 2.402, 10.437], [5.351, 9.469, 10.437], [2.076, 2.398, 10.63], [2.076, 9.465, 10.63], [1.07, 5.467, 11.097], [1.07, 12.534, 11.097], [2.903, 1.175, 11.101], [2.903, 8.242, 11.101], [1.098, 2.762, 11.758], [1.098, 9.829, 11.758], [5.126, 4.321, 12.116], [5.138, 11.366, 12.103], [3.286, 5.88, 12.79], [3.306, 12.938, 12.76], [5.138, 1.587, 12.776], [5.141, 8.616, 12.79], [4.152, 4.677, 13.251], [4.163, 11.734, 13.232], [0.878, 4.662, 13.389], [0.893, 11.741, 13.394], [0.556, 0.067, 13.488], [0.563, 7.118, 13.541], [3.14, 3.57, 13.599], [3.149, 10.63, 13.587], [2.841, 1.108, 13.769], [2.844, 8.18, 13.777], [6.047, 1.148, 13.919], [6.054, 8.213, 13.941], [5.061, 5.001, 14.446], [5.07, 12.059, 14.426], [0.419, 2.31, 14.502], [0.43, 9.387, 14.489], [5.081, 0.682, 15.02], [5.102, 7.782, 15.071], [2.477, 6.149, 15.465], [2.442, 13.221, 15.378], [0.681, 4.655, 16.378], [0.687, 11.721, 16.348], [2.715, 1.974, 16.072], [2.688, 9.015, 16.074], [1.598, 5.866, 16.704], [1.619, 12.934, 16.662], [4.788, 5.904, 16.726], [4.785, 12.965, 16.685], [4.566, 3.456, 17.045], [4.555, 10.515, 16.987], [0.606, 7.005, 17.02], [0.616, 14.067, 16.992], [0.358, 2.303, 17.084], [0.33, 9.393, 17.061], [3.601, 2.269, 17.302], [3.563, 9.363, 17.299], [2.572, 5.624, 17.856], [2.617, 12.707, 17.776], [4.558, 1.113, 17.658], [4.483, 8.199, 17.724], [2.544, 2.544, 18.391], [2.49, 9.74, 18.343], [9.109, 10.74, 20.488], [8.848, 5.5, 20.283], [10.523, 7.981, 20.948], [12.315, 10.964, 20.548], [7.806, 13.605, 20.736], [9.442, 2.548, 20.737], [12.175, 5.185, 20.419], [7.148, 8.075, 20.901], [10.939, 13.778, 20.735], [6.238, 2.23, 20.834], [9.418, 12.939, 23.521], [8.718, 7.177, 23.581], [10.759, 10.132, 23.479], [6.18, 12.826, 23.463], [8.042, 1.61, 23.579], [10.027, 4.394, 23.493], [11.975, 7.221, 23.606], [7.54, 10.068, 23.485], [11.306, 1.547, 23.564], [6.772, 4.425, 23.339], [7.316, 11.851, 26.3], [6.667, 6.198, 26.3], [8.615, 9.025, 26.3], [10.562, 11.851, 26.3], [6.018, 0.544, 26.3], [7.965, 3.371, 26.3], [9.913, 6.198, 26.3], [11.861, 9.025, 26.3], [9.264, 0.544, 26.3], [11.212, 3.371, 26.3], [8.999, 11.001, 28.999], [8.35, 5.347, 28.999], [10.298, 8.174, 28.999], [5.753, 11.001, 28.999], [7.701, 13.827, 28.999], [9.648, 2.52, 28.999], [11.596, 5.347, 28.999], [7.052, 8.174, 28.999], [10.947, 13.827, 28.999], [6.402, 2.52, 28.999]]}, "structure_relaxed_by_DFT": {"cell_angstrom": [[6.492, 0.0, 0.0], [0.0, 14.134, 0.0], [0.0, 0.0, 34.499]], "elements": ["O", "O", "O", "O", "O", "O", "P", "P", "La", "La", "O", "O", "O", "O", "La", "La", "P", "P", "O", "O", "O", "O", "O", "O", "O", "O", "O", "O", "O", "O", "P", "P", "La", "La", "O", "O", "O", "O", "La", "La", "P", "P", "O", "O", "O", "O", "O", "O", "O", "O", "O", "O", "O", "O", "P", "P", "La", "La", "O", "O", "O", "O", "La", "La", "P", "P", "O", "O", "O", "O", "O", "O", "O", "O", "O", "O", "O", "O", "P", "P", "La", "La", "O", "O", "O", "O", "La", "La", "P", "P", "O", "O", "O", "O", "O", "O", "In", "In", "In", "In", "In", "In", "In", "In", "In", "In", "In", "In", "In", "In", "In", "In", "In", "In", "In", "In", "In", "In", "In", "In", "In", "In", "In", "In", "In", "In", "In", "In", "In", "In", "In", "In", "In", "In", "In", "In"], "positions_angstrom": [[3.746, 4.569, 5.5], [3.746, 11.636, 5.5], [1.658, 5.979, 6.173], [1.658, 13.046, 6.173], [3.62, 1.461, 6.116], [3.62, 8.528, 6.116], [2.609, 4.799, 6.497], [2.609, 11.866, 6.497], [5.77, 4.774, 6.806], [5.77, 11.84, 6.806], [5.627, 0.094, 6.893], [5.627, 7.161, 6.893], [1.604, 3.61, 6.661], [1.604, 10.677, 6.661], [1.486, 1.177, 7.192], [1.486, 8.244, 7.192], [4.615, 1.218, 7.222], [4.615, 8.285, 7.222], [3.401, 5.051, 7.824], [3.401, 12.118, 7.824], [5.539, 2.432, 7.559], [5.539, 9.498, 7.559], [3.793, 0.913, 8.509], [3.793, 7.98, 8.509], [1.144, 6.437, 8.881], [1.144, 13.504, 8.881], [5.785, 4.799, 9.354], [5.785, 11.866, 9.354], [1.174, 2.118, 9.42], [1.174, 9.185, 9.42], [0.167, 5.946, 9.961], [0.167, 13.013, 9.961], [3.365, 5.952, 10.063], [3.365, 13.018, 10.063], [3.105, 3.492, 10.309], [3.105, 10.559, 10.309], [5.66, 7.02, 10.408], [5.66, 14.086, 10.408], [5.351, 2.402, 10.437], [5.351, 9.469, 10.437], [2.076, 2.398, 10.63], [2.076, 9.465, 10.63], [1.07, 5.467, 11.097], [1.07, 12.534, 11.097], [2.903, 1.175, 11.101], [2.903, 8.242, 11.101], [1.098, 2.762, 11.758], [1.098, 9.829, 11.758], [5.13, 4.321, 12.073], [5.137, 11.376, 12.07], [3.303, 5.887, 12.744], [3.311, 12.948, 12.726], [5.141, 1.595, 12.735], [5.147, 8.642, 12.742], [4.156, 4.678, 13.213], [4.161, 11.74, 13.204], [0.87, 4.662, 13.407], [0.879, 11.733, 13.408], [0.551, 0.06, 13.459], [0.56, 7.12, 13.49], [3.138, 3.575, 13.549], [3.144, 10.638, 13.547], [2.839, 1.112, 13.767], [2.848, 8.179, 13.78], [6.039, 1.141, 13.887], [6.047, 8.21, 13.901], [5.065, 4.986, 14.41], [5.068, 12.053, 14.401], [0.408, 2.297, 14.484], [0.418, 9.374, 14.478], [5.052, 0.656, 14.962], [5.065, 7.745, 14.991], [2.478, 6.154, 15.386], [2.447, 13.217, 15.333], [0.698, 4.659, 16.304], [0.693, 11.724, 16.303], [2.727, 1.972, 16.033], [2.716, 9.033, 16.045], [1.612, 5.875, 16.638], [1.617, 12.942, 16.618], [4.784, 5.906, 16.681], [4.775, 12.97, 16.656], [4.581, 3.459, 16.988], [4.588, 10.527, 16.961], [0.612, 7.013, 16.939], [0.608, 14.075, 16.925], [0.392, 2.325, 17.107], [0.381, 9.402, 17.099], [3.617, 2.277, 17.261], [3.6, 9.372, 17.268], [2.586, 5.636, 17.784], [2.61, 12.725, 17.74], [4.571, 1.12, 17.627], [4.524, 8.205, 17.678], [2.563, 2.555, 18.35], [2.54, 9.732, 18.328], [9.232, 10.774, 20.518], [8.995, 5.404, 20.318], [10.579, 7.993, 20.951], [12.484, 10.929, 20.4], [7.8, 13.627, 20.656], [9.463, 2.417, 20.746], [12.298, 5.195, 20.153], [7.253, 8.007, 20.896], [10.937, 13.652, 20.784], [6.208, 2.244, 20.825], [9.372, 12.912, 23.493], [8.622, 7.086, 23.536], [10.869, 10.124, 23.434], [6.174, 12.8, 23.315], [7.969, 1.618, 23.531], [10.041, 4.368, 23.47], [11.874, 7.156, 23.558], [7.661, 10.069, 23.374], [11.25, 1.523, 23.527], [6.789, 4.473, 23.108], [7.298, 11.882, 26.166], [6.649, 6.229, 26.166], [8.596, 9.056, 26.166], [10.544, 11.882, 26.166], [6.0, 0.575, 26.166], [7.947, 3.402, 26.166], [9.895, 6.229, 26.166], [11.843, 9.056, 26.166], [9.246, 0.575, 26.166], [11.194, 3.402, 26.166], [8.981, 11.032, 28.866], [8.332, 5.378, 28.866], [10.28, 8.205, 28.866], [5.735, 11.032, 28.866], [7.683, 13.858, 28.866], [9.63, 2.551, 28.866], [11.578, 5.378, 28.866], [7.034, 8.205, 28.866], [10.929, 13.858, 28.866], [6.384, 2.551, 28.866]]}, "run_times": ["search of a film's placings with PET-MAD (136 atoms): 189 s on 16 vCPUs (AMD EPYC).", "r²SCAN+rVV10 relaxation of a slab, 5 runs (40 to 136 atoms): 49 to 262 s each on 16 vCPUs (AMD EPYC, Intel Xeon).", "r²SCAN+rVV10 levels of a slab (136 atoms): 97 s on 16 vCPUs (Intel Xeon)."]}